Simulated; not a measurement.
{"formula": "Ba3RuO7", "space_group": "P4/mbm", "property": "surface energy and work function", "of": {"face": "(1 0 0)", "termination": "Ba, with O at 0.10 Å beneath it as cut"}, "method": {"name": "r²SCAN on a slab", "program": "dft", "known_error": "In our r²SCAN tests, work functions were 0.2 eV too low on average and up to 0.7 (37 faces of 16 crystals), and five elements' mean surface energies within 21% of measurement; compounds' are untested."}, "notes": ["The surface stress is rough: in our test on one face of a metal, it went from 0.8 to 1.9 N/m with the mesh and the thickness.", "The cut breaks 18.1 Ba–O (2.68 to 2.89 Å) bonds per nm², for the two new faces together.", "The slab is bare and stoichiometric. A learned potential (PET-OMat) chose its cut and starting positions, from which r²SCAN relaxed it, with its middle held. A reconstruction may have been missed, and no other thickness was tried."], "caution": "Some of these results are doubtful; see the notes after them.", "values": {"surface_energy_J_per_m2": 0.44, "work_function_eV": 4.53, "tensile_surface_stress_averaged_over_directions_N_per_m": 1.2, "outer_atoms_move_out_from_slab_middle_A": {"Ba": -0.14}}, "structure": {"cell": {"a": 7.775, "c": 5.684}, "sites": [["Ba", "2a", 0, 0, 0], ["Ba", "4h", 0.1816, 0.6816, 0.5], ["Ru", "2d", 0, 0.5, 0], ["O", "2b", 0, 0, 0.5], ["O", "4g", 0.1685, 0.6685, 0], ["O", "8k", 0.3821, 0.8821, 0.233]], "relaxed_in": "r²SCAN", "starting_structure": "a calculated one from the Alexandria database", "slab": {"atoms": 44, "thickness_A": 15.6, "surface_cell": {"a": 5.68, "b": 7.78, "gamma": 90.0}}}, "ground_state": {"method": "r²SCAN", "program": "dft", "energy_above_hull_meV_per_atom": 136, "magnetic_order": "none"}, "notes_on_the_results": {"notes": ["Relaxed in a learned potential, the crystal itself gains a little by distorting, which may have lowered this surface energy by up to 0.03 J/m².", "The slab has a gap of 0.15 eV, at whose middle the Fermi level is taken.", "The remaining notes are on the crystal's structure and ground state.", "The ground state's bands, in r²SCAN, touch or overlap only slightly, and that functional can close a real gap."]}, "run_times": {"this_property": ["The learned potential PET-OMat, first guess at the structure, which DFT may not use (22 atoms): 10 s on 4 vCPUs (AMD EPYC).", "The learned potential PET-OMat, screening and relaxations of candidate slabs, 3 runs (at most 112 atoms): from 4.3 min (1 face) to 13 min (13 faces) on 16 vCPUs, summing to 25 min.", "r²SCAN relaxation in a fixed cell, 4 runs (cell with vacuum): from 64 s (44 atoms, 35 k-points, 6 steps) to 3.6 min (66 atoms, 20 k-points, 9 steps) on 16 vCPUs (AMD EPYC), summing to 8.4 min.", "r²SCAN single point, 7 runs: from 25 s (22 atoms, 630 k-points) to 3.1 min (66 atoms, 42 k-points, cell with vacuum) on 16 vCPUs (AMD EPYC), summing to 8.3 min.", "r²SCAN single point with band energies, 2 runs (cell with vacuum): 1.9 min (44 atoms, 70 k-points, bands at 22 k-points) and 2.9 min (66 atoms, 42 k-points, bands at 14 k-points) on 16 vCPUs (AMD EPYC).", "Together these used 13 vCPU-hours.", "These runs were for 4 cuts of its faces together."]}}